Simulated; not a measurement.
{"formula": "ZnIrSbO6", "space_group": "P4_2nm", "property": "effective masses", "method": {"name": "r²SCAN without spin–orbit coupling or phonons, as the bare bands' conductivity masses, averaged over each edge's carriers at 300 K", "program": "The DFT code and BoltzTraP2 26.3.1", "known_error": "We have no test on magnets or on bands as narrow as its electrons', whose masses depend strongly on the functional, and whose real carriers often hop as small polarons."}, "notes": ["A carrier's mass is the harmonic mean over directions.", "The distance to the next band is the least at one k-point, among the states within 0.1 eV of the edge.", "Spin–orbit coupling on its heavy atoms can change the masses markedly.", "The moments are held in their order, which a real crystal may have lost at 300 K. Another order, even of nearly the same energy, can halve or double a heavy mass.", "The remaining notes are on the crystal's structure and ground state.", "The magnetic orders were compared without spin–orbit coupling, which is strong on Ir, and can change which is lowest.", "r²SCAN can choose the wrong magnetic order, or give one to a crystal that really has none."], "caution": "Some of these results are doubtful; see the notes after them.", "values": {"electron_mass_mₑ": 3.0, "electron_masses_by_direction_mₑ": {"in the ab plane": 2.1, "along c": 19}, "electron_density_of_states_mass_mₑ": 7.1, "effective_density_of_conduction_states_at_300_K_per_cm3": 4.7e+20, "distance_to_the_next_conduction_band_of_its_spin_eV": 0.0, "hole_mass_mₑ": 1.9, "hole_masses_by_direction_mₑ": {"in the ab plane": 4.6, "along c": 0.87}, "hole_density_of_states_mass_mₑ": 5.9, "effective_density_of_valence_states_at_300_K_per_cm3": 3.6e+20, "distance_to_the_next_valence_band_of_its_spin_eV": 0.02}, "structure": {"cell": {"a": 4.602, "c": 9.385}, "sites": [["Zn", "2a", 0, 0, 0], ["Ir", "2a", 0, 0, 0.3345], ["Sb", "2a", 0, 0, 0.6676], ["O", "4c", 0.1888, 0.1888, 0.4966], ["O", "4c", 0.195, 0.195, 0.1711], ["O", "4c", 0.2034, 0.2034, 0.8286]], "relaxed_in": "r²SCAN", "starting_structure": "a calculated one from the Alexandria database"}, "ground_state": {"method": "r²SCAN", "program": "dft", "energy_above_hull_meV_per_atom": 34, "magnetic_order": "antiferromagnetic"}, "notes_on_the_results": {"notes": ["The gap of these bands, 0.58 eV, is well under HSE06's, 1.77, but HSE06 can overstate the gaps of such compounds, so either may be the nearer.", "The real crystal may be a metal, without these band edges.", "The magnetic cell is twice as large as the crystal's primitive cell. That folds the bands, so the next band can be the same one, brought from another wavevector.", "The remaining notes are on the crystal's structure and ground state.", "Without a U, the gap in r²SCAN of a compound with moments on an open d shell can be several times too narrow.", "By the formula's charges, its Ir has four 5d electrons, and in an octahedron spin–orbit coupling usually leaves such an ion with no moment (J = 0). So the real crystal may well have no moments on Ir, and no order of them. In our tests K₂OsBr₆ and Ba₂YIrO₆ kept their moments even with the coupling, though both are really non-magnetic (Warzanowski et al., doi:10.1103/PhysRevB.108.125120, 2023; and Hammerath et al., arXiv:1707.06027, 2017)."]}, "run_times": {"this_property": ["r²SCAN single point with band energies, 6 runs (36 atoms, 100 k-points, spin-polarised): from 25 s (bands at 2 k-points) to 5.1 min (bands at 320 k-points) on 16 vCPUs (AMD EPYC), summing to 16 min.", "BoltzTraP2, band interpolation and Boltzmann transport (36 atoms, 20 bands, 367 irreducible k-points): 9 s on 4 vCPUs (AMD EPYC).", "Together these used 4.4 vCPU-hours."]}}